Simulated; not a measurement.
{"formula": "Y2CoNiSi4", "space_group": "Amm2", "property": "electric field gradients and quadrupole couplings", "method": {"name": "r²SCAN", "program": "our DFT code", "known_error": "In our tests on 74 crystals, 83 quadrupole couplings of various elements lay typically 10% from the measured ones, and within 25% four times in five, though small ones can be far off."}, "notes": ["The gradients are for atoms at rest. Vzz is the tensor's principal value of largest size. A coupling is the size of eQVzz/h, for the isotope's tabulated quadrupole moment Q (Stone, IAEA, INDC(NDS)-0833, 2021). A site's number counts its element's sites in the structure's order.", "The gradient at Ni is less sure than the known error says. In our repeats of gradients over 0.3 × 10²¹ V/m² that passed our other checks, our DFT code's and VASP's sizes differed by over a quarter at 17 of 48 sites of Ni and 12 of 44 of Ir, against 4% of all others."], "caution": "Some of these results are doubtful; see the notes after them.", "values": {"sites": {"Y1": {"Vzz_1e21_V_per_m2": 3.02, "asymmetry": 0.34}, "Y2": {"Vzz_1e21_V_per_m2": 3.92, "asymmetry": 0.14}, "Co": {"Vzz_1e21_V_per_m2": 1.51, "asymmetry": 0.84, "Vzz_axis": "along c (towards a neighbouring Si)", "isotope": "59Co", "quadrupole_coupling_size_MHz": 15.3, "highest_NQR_line_MHz": 3.04}, "Ni": {"Vzz_1e21_V_per_m2": -0.58, "asymmetry": 0.16, "isotope": "61Ni", "quadrupole_coupling_size_MHz": 2.26, "highest_NQR_line_MHz": 1.14}, "Si1": {"Vzz_1e21_V_per_m2": -2.67, "asymmetry": 0.71}, "Si2": {"Vzz_1e21_V_per_m2": 2.31, "asymmetry": 0.9}, "Si3": {"Vzz_1e21_V_per_m2": 2.53, "asymmetry": 0.64}, "Si4": {"Vzz_1e21_V_per_m2": 3.13, "asymmetry": 0.69}}}, "structure": {"cell": {"a": 3.969, "b": 4.017, "c": 16.177}, "sites": [["Y", "2a", 0, 0, 0], ["Y", "2b", 0.5, 0, 0.2149], ["Co", "2a", 0, 0, 0.7886], ["Ni", "2b", 0.5, 0, 0.4299], ["Si", "2a", 0, 0, 0.3567], ["Si", "2a", 0, 0, 0.6513], ["Si", "2b", 0.5, 0, 0.5678], ["Si", "2b", 0.5, 0, 0.8564]], "relaxed_in": "r²SCAN", "starting_structure": "a calculated one from the Open Quantum Materials Database"}, "ground_state": {"method": "r²SCAN", "program": "our DFT code", "energy_above_hull_meV_per_atom": 0, "magnetic_order": "none"}, "notes_on_the_results": {"notes": ["By Löwdin's projections, Co's d orbitals hold 8.09 electrons, and dxy + dx²−y² − (dxz + dyz)/2 − dz² is +0.04, with z along the axis of Vzz. These counts move charge from anions to cations, so they compare only between sites with like neighbours, and to about 0.03 electron. A positive imbalance makes Vzz more positive, but uneven p orbitals, which aren't counted, often outweigh it.", "At Y1, Y2, Ni, Si1, Si2, Si3 and Si4, a coarser mesh of k-points may change the gradient by up to a quarter, or by 0.04 × 10²¹ V/m² where it is small.", "Where the asymmetry is near 1, Vzz's sign and axis say little."]}, "run_times": {"this_property": ["Our DFT code, r²SCAN single point with electric field gradients, 2 runs (8 atoms): 21 s (1,440 k-points) and 39 s (3,000 k-points) on 16 vCPUs (AMD EPYC).", "Our DFT code, r²SCAN single point (8 atoms, 672 k-points): 42 s on 4 vCPUs (AMD EPYC).", "Together these used 19 vCPU-minutes."]}}